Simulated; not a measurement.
{"formula": "C14H15N5O", "space_group": "P-1", "property": "band gap", "method": {"name": "HSE06, without phonons or spin–orbit coupling, but for the values that name the coupling", "program": "dft", "known_error": ""}, "notes": ["Coordinates of k are in the reciprocal axes of the conventional cell."], "values": {"band_gap_eV": 2.17, "gap_type": "indirect", "valence_top_at": "zone-boundary point k = (0, 0, 0.5)", "conduction_bottom_at": "zone-boundary point k = (0.5, 0, −0.5)", "least_direct_gap_eV": 2.2, "least_direct_gap_at": "Γ", "band_gap_with_spin_orbit_eV": 2.17}, "structure": {"cell": {"a": 5.91, "b": 10.058, "c": 10.626, "alpha": 93.17, "beta": 98.93, "gamma": 102.21}, "sites": [["C", "2i", -0.0031, 0.4966, 0.1882], ["C", "2i", 0.0523, 0.6254, 0.1246], ["C", "2i", 0.1178, 0.2976, 0.8981], ["C", "2i", 0.1355, 0.8596, 0.0167], ["C", "2i", 0.1524, 0.0424, 0.345], ["C", "2i", 0.1612, 0.9156, 0.3847], ["C", "2i", 0.1789, 0.6595, 0.476], ["C", "2i", 0.3042, 0.7812, 0.0369], ["C", "2i", 0.3282, 0.25, 0.2456], ["C", "2i", 0.3337, 0.1181, 0.2899], ["C", "2i", 0.3533, 0.8558, 0.3706], ["C", "2i", 0.4394, 0.3286, 0.5965], ["C", "2i", 0.463, 0.0673, 0.6839], ["C", "2i", 0.4739, 0.9398, 0.7226], ["H", "2i", 0.003, 0.0856, 0.3567], ["H", "2i", 0.0043, 0.6409, 0.4174], ["H", "2i", 0.0195, 0.8616, 0.4285], ["H", "2i", 0.1718, 0.956, 0.9741], ["H", "2i", 0.1775, 0.7167, 0.5665], ["H", "2i", 0.215, 0.561, 0.4978], ["H", "2i", 0.291, 0.3337, 0.8742], ["H", "2i", 0.3208, 0.4704, 0.165], ["H", "2i", 0.2972, 0.2842, 0.5166], ["H", "2i", 0.3112, 0.1075, 0.6958], ["H", "2i", 0.33, 0.8821, 0.7635], ["H", "2i", 0.3745, 0.3132, 0.6863], ["H", "2i", 0.476, 0.8144, 0.01], ["H", "2i", 0.4802, 0.301, 0.2056], ["H", "2i", 0.4886, 0.4384, 0.5911], ["O", "2i", 0.1917, 0.5403, 0.7746], ["N", "2i", 0.0761, 0.1799, 0.9514], ["N", "2i", 0.1524, 0.3066, 0.2515], ["N", "2i", 0.1725, 0.4285, 0.1997], ["N", "2i", 0.2636, 0.6643, 0.0908], ["N", "2i", 0.3563, 0.7282, 0.4068]], "relaxed_in": "r²SCAN+rVV10", "starting_structure": "a measured one from the Crystallography Open Database"}, "ground_state": {"method": "r²SCAN+rVV10", "program": "dft", "energy_above_hull_meV_per_atom": 234, "band_gap_eV": 1.48, "magnetic_order": "none"}, "notes_on_the_results": {"notes": ["Spin–orbit coupling doesn't change the gap in r²SCAN on this structure, and so is taken not to change HSE06's.", "The remaining notes are on the crystal's structure and ground state.", "Its volume ends 8% smaller than in the measured structure from which it began. The calculation leaves out thermal and zero-point expansion."]}, "run_times": {"this_property": ["HSE06 single point with band energies (70 atoms, 20 k-points, bands at 8 k-points): 33 s on 32 vCPUs (AMD EPYC).", "r²SCAN single point, 2 runs (70 atoms): 10 s (16 k-points) and 19 s (72 k-points) on 16 vCPUs (AMD EPYC).", "r²SCAN single point with band energies, 2 runs (70 atoms, 16 k-points): 29 s (bands at 82 k-points) and 33 s (bands at 81 k-points) on 16 vCPUs.", "r²SCAN+SOC single point with band energies (70 atoms, 16 k-points, with a search for the band edges over many further k-points): 31 s on 16 vCPUs (AMD EPYC).", "Together these used 50 vCPU-minutes.", "Of these, the runs added for a study of the band edges with spin–orbit coupling (methods run: r²SCAN, r²SCAN+SOC) used 33 vCPU-minutes.", "A calculation may also rest on runs that weren't added for it."]}}